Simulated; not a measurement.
{"formula": "KMgMnCl5", "space_group": "C2/c", "property": "effective masses", "method": {"name": "r²SCAN+U+rVV10 without spin–orbit coupling or phonons, as the bare bands' conductivity masses, averaged over each edge's carriers at 300 K", "program": "The DFT code and BoltzTraP2 26.3.1"}, "notes": ["A carrier's mass is the harmonic mean over directions.", "The distance to the next band is the least at one k-point, among the states within 0.1 eV of the edge.", "The moments are held in their order, which a real crystal may have lost at 300 K. Another order, even of nearly the same energy, can halve or double a heavy mass.", "Values are capped at 50 mₑ. A heavier mass is only rough, and the interpolation's noise can make it far too light.", "These masses can depend strongly on the U, and with the same U two codes differed by a quarter in one of our tests. Real carriers in such a crystal may hop as small polarons, which are left out.", "The remaining notes are on the crystal's structure and ground state.", "In our tests on five chlorides and bromides, the gap in r²SCAN with a U was up to 1.5 eV too narrow.", "r²SCAN+U+rVV10 can choose the wrong magnetic order, or give one to a crystal that really has none."], "caution": "Some of these results are doubtful; see the notes after them.", "values": {"electron_mass_mₑ": 3.8, "electron_masses_by_direction_mₑ": {"along c": 2.5, "along b": 4.2, "normal to the bc plane": 6.6}, "electron_density_of_states_mass_mₑ": 2.2, "effective_density_of_conduction_states_at_300_K_per_cm3": 8.2e+19, "distance_to_the_next_conduction_band_of_its_spin_eV": 0.02, "hole_mass_mₑ": 7.2, "hole_masses_by_direction_mₑ": {"at 11° from [101]": 3.1, "at 6° from [10−1]": 11, "along b": "over 50"}, "hole_density_of_states_mass_mₑ": 7.1, "effective_density_of_valence_states_at_300_K_per_cm3": 4.7e+20, "distance_to_the_next_valence_band_of_its_spin_eV": 0.0}, "structure": {"cell": {"a": 8.431, "b": 11.52, "c": 9.111, "beta": 110.84}, "sites": [["K", "4e", 0, 0.3413, 0.25], ["Mg", "4a", 0, 0, 0], ["Mn", "4e", 0, 0.6846, 0.25], ["Cl", "4e", 0, 0.0717, 0.25], ["Cl", "8f", 0.1159, 0.198, 0.6017], ["Cl", "8f", 0.1914, 0.4345, 0.9473]], "relaxed_in": "r²SCAN+U+rVV10 (U = 1.7 eV on Mn)", "starting_structure": "a calculated one from the Alexandria database"}, "ground_state": {"method": "r²SCAN+U+rVV10", "program": "dft", "energy_above_hull_meV_per_atom": 52, "magnetic_order": "antiferromagnetic"}, "notes_on_the_results": {"notes": ["Holes: 3.13 mₑ at 11° from [101], 10.8 at 6° from [10−1] and 190 along b, with a harmonic mean of 7.19. Their density-of-states mass, with all bands and valleys, is 7.07 mₑ. At the edge's own wavevector, the next band of its spin lies 0.02 eV lower. Among the states within 0.1 eV of the edge, that vertical distance falls to zero.", "The magnetic cell is twice as large as the crystal's primitive cell. That folds the bands, so the next band can be the same one, brought from another wavevector."], "on_the_method": {"known_error": "We have no test on magnets or on bands as narrow as its electrons' and holes', whose masses depend strongly on the functional and the U, and whose real carriers often hop as small polarons."}}, "run_times": {"this_property": ["r²SCAN+U+rVV10 single point with band energies, 7 runs (32 atoms, 48 k-points, spin-polarised): from 58 s (bands at 57 k-points) to 4.4 min (bands at 168 k-points) on 16 vCPUs, summing to 19 min.", "BoltzTraP2, band interpolation and Boltzmann transport (32 atoms, 34 bands, 227 irreducible k-points): 5 s on 4 vCPUs (Intel Xeon).", "Together these used 5.0 vCPU-hours."]}}